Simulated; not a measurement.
{"formula": "LuRe2", "space_group": "P6_3/mmc", "property": "orbital make-up of the electronic states", "method": {"name": "r²SCAN, with Löwdin's projections of the states", "program": "our DFT code", "known_error": "In our tests on 61 crystals, our DFT code and VASP agreed within 0.05 eV on a centre and 1 point on a share nine times in ten, but another choice of orbitals often changes a share by 10 to 60% of itself, and typically moves a centre by 0.1 eV, or by 0.3 for an early metal's d and 0.7 for a metal's p."}, "notes": ["Our DFT code projects the states on free atoms' orbitals, made orthogonal by Löwdin's method, and our own script averages over energy, so counts and shares are approximate.", "A shell's centre is the mean energy of the middle 80% of its filled states, over all its element's atoms, and its marks are the means around their 10% and 90% points. Its count includes its share of the bonds, so a formally empty shell has one too.", "Energies are from the Fermi level, and states are counted down to −12 eV, or −17 for Lu 5d. A shell may have gaps between its marks, so its centre is a mean and needn't be a level. Weight in a distant band can pull a mark far out, and the centre too.", "Densities of states are of both spins, and are converged to about 5%, except beside narrow peaks and in dips. Those at the Fermi level are averaged over about 0.1 eV, so beside a steep edge they take in its tail.", "The rest of the states lies in shells that aren't named, such as most elements' outer s, or in no orbital, as between the atoms. Most metals' empty p shells aren't projected on, so their neighbours' counts and shares take in part of that weight.", "The d shell of Lu is wide enough to take in part of the neighbours' states, so its weight in the filled states and at the Fermi level can be too high.", "r²SCAN puts Lu's filled 4f levels too high, so their centre is too shallow.", "These states are calculated without spin–orbit coupling, which would split Lu 4f and Re 5d."], "values": {"filled_shells": {"Lu 5d": {"electrons_per_atom": 2.3, "centre_eV": -2.48, "lower_mark_eV": -5.2, "upper_mark_eV": -0.6}, "Lu 4f": {"electrons_per_atom": 14.0, "centre_eV": -4.14, "lower_mark_eV": -4.2, "upper_mark_eV": -4.0}, "Re 5d": {"electrons_per_atom": 5.9, "centre_eV": -2.92, "lower_mark_eV": -5.0, "upper_mark_eV": -1.0}}, "states_at_the_fermi_level_per_eV_per_atom": 0.68, "mean_states_per_eV_per_atom_in_ranges_from_the_fermi_level": {"−1.5 to 0 eV": 0.76, "−0.3 to 0 eV": 0.49, "0 to 0.3 eV": 0.78, "0 to 1.5 eV": 0.82}, "shares_at_the_fermi_level_percent": {"Re 5d": 71, "Lu 5d": 18, "Lu 4f": 1, "the rest": 11}, "states_at_the_fermi_level_per_eV_per_atom_of_its_element": {"Lu 5d": 0.36, "Lu 4f": 0.01, "Re 5d": 0.72}}, "structure": {"cell": {"a": 5.34, "c": 8.701}, "sites": [["Lu", "4f", "1/3", "2/3", 0.0621], ["Re", "2a", 0, 0, 0], ["Re", "6h", 0.8288, 0.6576, 0.25]], "relaxed_in": "r²SCAN", "starting_structure": "a calculated one from the Materials Project"}, "ground_state": {"method": "r²SCAN", "program": "our DFT code", "energy_above_hull_meV_per_atom": 0, "magnetic_order": "none"}, "notes_on_the_results": {"notes": ["Within 1.5 eV of the Fermi level the density of states, per eV and atom and averaged over about 0.1 eV, is highest (1.09) at the lower end of that range. Within 1.5 eV of the Fermi level it is lowest (0.41) at −0.25 eV."]}, "run_times": {"this_property": ["Our DFT code, r²SCAN single point with density of states (12 atoms, 256 k-points, 1,568-point k-mesh for the density of states): 24 s on 16 vCPUs (AMD EPYC)."]}}